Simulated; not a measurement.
{"formula": "GeS2", "space_group": "Ibam", "property": "band gap under pressure", "method": {"name": "r²SCAN+rVV10, from cells of slightly less and more volume with the shape and atoms relaxed, at 0 K", "program": "dft", "known_error": "In our tests of r²SCAN on nine mostly stiff crystals without moments, the gap's dE/d ln V was on average 1.0 eV from the measured one and its dE/dP 7 meV per GPa, though a soft crystal's error per GPa can be many times that."}, "notes": ["Its molecules, chains or layers are only weakly bound to one another, so the modulus, and any slope per GPa, is rough.", "The remaining notes are on the crystal's structure and ground state.", "The gap in r²SCAN+rVV10 is typically 20 to 30% too narrow, by our tests."], "caution": "Some of these results are doubtful; see the notes after them.", "values": {"gap_slope_with_pressure_meV_per_GPa": -210, "gap_slope_with_log_volume_eV": 2.38, "least_direct_gap_slope_with_log_volume_eV": 1.15, "hydrostatic_bulk_modulus_GPa": 11.3}, "measured": ["Measured on GeS2 (amorphous): bulk modulus 13.5 GPa."], "structure": {"cell": {"a": 5.999, "b": 8.789, "c": 5.859}, "sites": [["Ge", "4a", 0, 0, 0.25], ["S", "8j", 0.2075, 0.1283, 0]], "relaxed_in": "r²SCAN+rVV10", "starting_structure": "a calculated one from the Alexandria database"}, "ground_state": {"method": "r²SCAN+rVV10", "program": "dft", "energy_above_hull_meV_per_atom": 39, "band_gap_eV": 2.17, "magnetic_order": "none"}, "notes_on_the_results": {"notes": ["With 2% less and more volume (steps of 0.02 in ln V), and the shape and atoms relaxed, the pressure changes by +0.24 and −0.21 GPa, which is a bulk modulus of 11.3 GPa. Each 1% of volume changes a by 0.60%, b by 0.33% and c by 0.07%.", "The r²SCAN+rVV10 gap changes by −49 meV when squeezed and by +46 meV when stretched, so dE/d ln V is 2.38 eV and dE/dP is −209.8 meV per GPa.", "The least direct gap changes by −22 meV when squeezed and by +24 meV when stretched, so its dE/d ln V is 1.15 eV and its dE/dP is −101.4 meV per GPa.", "Its elastic constants didn't settle whether the structure is mechanically stable, and these results are for it with its symmetry kept.", "The remaining notes are on the crystal's structure and ground state.", "The crystal lies 39 meV per atom above another structure of this formula, a measured one (COD 1528803) in space group I-42d, whose strongest bonds, judged by their lengths, form a three-dimensional network."]}, "run_times": {"this_property": ["r²SCAN+rVV10 relaxation in a fixed cell, 8 runs (6 atoms, 245 k-points): from 4 s (1 step) to 9 s (3 steps) on 16 vCPUs (AMD EPYC), summing to 53 s.", "r²SCAN+rVV10 single point with band energies, 3 runs (6 atoms, 72 k-points, bands at 58 k-points): 9 to 10 s each on 4 vCPUs (AMD EPYC), summing to 28 s.", "Together these used 16 vCPU-minutes."]}}